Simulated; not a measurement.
{"formula": "CsAlO2", "space_group": "Fd-3m", "property": "band gap under pressure", "method": {"name": "r²SCAN, from cells of slightly less and more volume with the shape and atoms relaxed, at 0 K", "program": "dft", "known_error": "In our tests of r²SCAN on nine mostly stiff crystals without moments, the gap's dE/d ln V was on average 1.0 eV from the measured one and its dE/dP 7 meV per GPa, though a soft crystal's error per GPa can be many times that."}, "notes": ["The remaining notes are on the crystal's structure and ground state.", "The gap in r²SCAN is typically 20 to 30% too narrow, by our tests."], "structure": {"origin_choice": 2, "cell": {"a": 8.126}, "sites": [["Cs", "8a", 0.125, 0.125, 0.125], ["Al", "8b", 0.375, 0.375, 0.375], ["O", "16d", 0.5, 0.5, 0.5]], "relaxed_in": "r²SCAN", "starting_structure": "a measured one from the Crystallography Open Database"}, "values": {"gap_slope_with_pressure_meV_per_GPa": 83.2, "gap_slope_with_log_volume_eV": -8.5, "least_direct_gap_slope_with_log_volume_eV": -8.53, "hydrostatic_bulk_modulus_GPa": 102}, "ground_state": {"method": "r²SCAN", "program": "dft", "energy_above_hull_meV_per_atom": 0, "band_gap_eV": 5.36, "magnetic_order": "none"}, "notes_on_the_results": {"notes": ["With 2% less and more volume (steps of 0.02 in ln V), and the shape and atoms relaxed, the pressure changes by +2.13 and −1.96 GPa, which is a bulk modulus of 102 GPa.", "The r²SCAN gap changes by +172 meV when squeezed and by −168 meV when stretched, so dE/d ln V is −8.50 eV and dE/dP is 83.2 meV per GPa.", "The least direct gap changes by +173 meV when squeezed and by −169 meV when stretched, so its dE/d ln V is −8.53 eV and its dE/dP is 83.5 meV per GPa."]}, "run_times": {"this_property": ["r²SCAN relaxation in a fixed cell, 3 runs (8 atoms, 7×7×7 k-mesh, 1 step): 7 to 8 s each on 4 vCPUs (AMD EPYC), summing to 22 s.", "r²SCAN single point with band energies, 3 runs (8 atoms, 4×4×4 k-mesh, bands at 23 k-points): 6 to 7 s each on 4 vCPUs (AMD EPYC), summing to 19 s.", "Together these used 2.7 vCPU-minutes."]}}